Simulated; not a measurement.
{"formula": "BaIrSi", "space_group": "Cmce", "property": "Mössbauer parameters", "of": {"nucleus": "193Ir"}, "method": {"name": "r²SCAN", "program": "dft", "known_error": "These runs use's own PAW data, which differ from the ground state's."}, "notes": ["Spin–orbit coupling is left out, which can move the gradients at and beside Ir. In our tests it moved some heavy elements' by next to nothing, and Bi's in Bi₂Se₃ by over half."], "caution": "The crystal's structure or ground state is in some doubt; see the notes after the results.", "structure": {"cell": {"a": 10.29, "b": 7.849, "c": 7.834}, "sites": [["Ba", "8d", 0.1889, 0, 0], ["Ir", "8f", 0, 0.1284, 0.371], ["Si", "8f", 0, 0.1664, 0.6662]], "relaxed_in": "r²SCAN", "starting_structure": "a calculated one from the Alexandria database"}, "values": {"sites": {"Ir": {"isomer_shift_mm_per_s": 0.86, "quadrupole_splitting_mm_per_s": 4.92, "Vzz_1e21_V_per_m2": 29.5, "asymmetry": 0.71, "Vzz_axis": "along a"}}}, "ground_state": {"method": "r²SCAN", "program": "dft", "energy_above_hull_meV_per_atom": 0, "magnetic_order": "none"}, "notes_on_the_results": {"notes": ["The parameters are for atoms at rest. Velocities are for the γ ray of 73 keV. The splitting has the sign of eQVzz, for the ground level's tabulated quadrupole moment Q of +751 mb (Stone, IAEA, INDC(NDS)-0833, 2021).", "By Löwdin's projections in the DFT code, Ir's d orbitals hold 8.18 electrons, and dxy + dx²−y² − (dxz + dyz)/2 − dz² is −0.23, with z along the axis of Vzz. These counts move charge from anions to cations, so they compare only between sites with like neighbours, and to about 0.03 electron. A positive imbalance makes Vzz more positive, but uneven p orbitals, which aren't counted, often outweigh it.", "The isomer shift is against Ir metal, from the density at the nucleus by a straight line that is fitted to the measured shifts of 7 sites. So few sites make the known error itself unsure, and five of them are complex ions, which we calculated in salts of our own choice.", "The remaining notes are on the crystal's structure and ground state.", "Learned potentials relaxed some other structures of this formula and put them higher, and DFT didn't calculate them, so one may still be lower."]}, "run_times": {"this_property": ["r²SCAN single point with electric field gradients (12 atoms, 576 k-points): 77 s on 4 vCPUs (Intel Xeon).", "r²SCAN single point with electric field gradients on a coarser k-mesh as a check (12 atoms, 300 k-points): 63 s on 4 vCPUs (Intel Xeon).", "r²SCAN single point (12 atoms, 300 k-points): 13 s on 16 vCPUs (AMD EPYC).", "Together these used 13 vCPU-minutes."]}}